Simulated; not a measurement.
{"formula": "LaPtCuSi2", "space_group": "I-4m2", "property": "relaxed structure and formation energy", "method": {"name": "r²SCAN", "program": "dft", "known_error": "On alloys and other crystals with few anions or none in our tests, it missed measured formation enthalpies by 0.05 eV per atom and volumes by 1.5% on average. Its competing phases and elements may have used any of our builds. Put on one zero, their energies agreed within 0.13 meV per atom in nine of ten, but about one magnetic run in fifty ended in another state."}, "notes": ["A learned potential took the relaxation's first steps, and DFT finished it. No distortion of lower symmetry was looked for, except any that an order of spins or orbitals brings, so the crystal may be unstable against one.", "The values with spin–orbit coupling rest on a further run, with no atom moved. All the others leave it out.", "The hull is built from a list of measured and predicted phases of these elements, in the same method. Most of those were relaxed by a learned potential and then loosely by DFT, which in a few left the potential's cell as it was.", "In our tests the cohesive energies of 22 transition metals missed by 0.4 eV per atom on average, and a compound carries its elements' errors in proportion.", "The states at the Fermi level are averaged over about 0.1 eV.", "The formation energy is relative to double hcp La, fcc Pt, fcc Cu and diamond Si.", "Our list of phases has no other structure of this formula, so none was compared."], "structure": {"cell": {"a": 4.212, "c": 9.989}, "sites": [["La", "2a", 0, 0, 0], ["Pt", "2c", 0, 0.5, 0.25], ["Cu", "2d", 0, 0.5, 0.75], ["Si", "4e", 0, 0, 0.3769]], "relaxed_in": "r²SCAN", "before_relaxation": {"source": "a calculated one from the Alexandria database", "space_group": "I-4m2", "cell": {"a": 4.219, "c": 10.052}, "sites": [["La", "2a", 0, 0, 0], ["Pt", "2c", 0, 0.5, 0.25], ["Cu", "2d", 0, 0.5, 0.75], ["Si", "4e", 0, 0, 0.3788]]}}, "values": {"formation_energy_eV_per_atom": -0.879, "energy_above_hull_meV_per_atom": 34, "cohesive_energy_eV_per_atom": 5.45, "band_gap_eV": 0.0, "states_at_fermi_level_per_eV_per_atom": 0.37, "unenhanced_sommerfeld_coefficient_mJ_per_K2_per_mol_of_atoms": 0.86, "density_g_per_cm3": 8.5, "volume_Å3_per_atom": 17.72, "magnetic_order": "none", "formation_energy_with_spin_orbit_eV_per_atom": -0.872, "band_gap_with_spin_orbit_eV": 0.0, "states_at_fermi_level_with_spin_orbit_per_eV_per_atom": 0.38, "dimensions_of_bonding": 3, "is_polar": false, "nearest_neighbours_Å": {"Cu–Si": 2.46, "Pt–Si": 2.46, "La–Si": 3.22}, "neighbours": {"La": "8 Si at 3.22 Å, 4 Pt at 3.27 Å and 4 Cu at 3.27 Å [2 more Si at 3.76 Å]", "Pt": "4 Si at 2.46 Å, 4 Cu at 2.98 Å and 4 La at 3.27 Å", "Cu": "4 Si at 2.46 Å, 4 Pt at 2.98 Å and 4 La at 3.27 Å", "Si": "2 Pt at 2.46 Å, 2 Cu at 2.46 Å, 1 Si at 2.46 Å and 4 La at 3.22 Å [1 more La at 3.76 Å]"}, "lowest_mixture_of_other_formulas": [{"formula": "La2Pt3CuSi4", "space_group": "P-4m2", "share_of_atoms": 0.667, "formation_energy_eV_per_atom": -1.061, "structure_is_from": "Alexandria"}, {"formula": "LaCu2Si2", "space_group": "I4/mmm", "share_of_atoms": 0.333, "formation_energy_eV_per_atom": -0.615, "structure_is_from": "the Materials Project"}], "energy_above_that_mixture_meV_per_atom": 34}, "notes_on_the_results": {"notes": ["No lower state came from starting with parallel or opposed spins."]}, "run_times": {"relaxation_and_ground_state": ["The learned potential PET-MAD, first guess at the structure, which DFT may not use (5 atoms): 11 s on 4 vCPUs (Intel Xeon).", "r²SCAN single point, 11 runs: from 5 s (5 atoms, 392 k-points, light settings) to 19 s (10 atoms, 216 k-points, spin-polarised, light settings) on 4 vCPUs, summing to 1.9 min.", "r²SCAN single point (10 atoms, 256 k-points, spin-polarised, light settings): 14 s on 16 vCPUs (AMD EPYC).", "r²SCAN relaxation, 2 runs (5 atoms): 17 s (512 k-points, 5 steps) and 23 s (972 k-points, 4 steps) on 4 vCPUs.", "r²SCAN single point with band energies (5 atoms, 512 k-points, bands at 210 k-points): 16 s on 4 vCPUs (AMD EPYC).", "r²SCAN single point with density of states (5 atoms, 243 k-points, 1,944-point k-mesh for the density of states): 14 s on 4 vCPUs (AMD EPYC).", "r²SCAN+SOC single point with density of states (5 atoms, 243 k-points, 1,944-point k-mesh for the density of states): 16 s on 16 vCPUs (AMD EPYC).", "Together these used 21 vCPU-minutes."]}}